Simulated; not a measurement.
{"formula": "Fr2Li2SiO4", "space_group": "P-1", "property": "spin–orbit splittings at the band edges", "method": {"name": "r²SCAN with spin–orbit coupling", "program": "dft", "known_error": "In our tests on 11 semiconductors with no atom heavier than tellurium, r²SCAN's split-off energies were typically 5% under the measured ones (in Carrier and Wei, arXiv:cond-mat/0403409), while its gaps are usually too narrow, and its spin splittings have had only one test against measurement (Sakano et al., arXiv:1205.3005)."}, "notes": ["The bands, and so the gap, were made self-consistent with spin–orbit coupling, with no atom moved.", "The crystal has an inversion, which with time reversal keeps every level twofold, so no band's spins are split.", "Coordinates of k are in the reciprocal axes of the conventional cell.", "The remaining notes are on the crystal's structure and ground state.", "Nearly all the compounds of Fr from which the hull is built are copies of like elements' compounds, so a missing competing phase is likelier than usual.", "The gap in r²SCAN is typically 20 to 30% too narrow, by our tests."], "values": {"r²SCAN_gap_without_the_coupling_eV": 3.86, "r²SCAN_gap_with_the_coupling_eV": 3.87, "valence_top_at": "zone-boundary point k = (0, 0.5, 0.5)", "conduction_bottom_at": "Γ", "valence_spin_splitting_meV": 0, "valence_spin_splitting_coefficient_α_eV_Å": 0, "conduction_spin_splitting_meV": 0, "conduction_spin_splitting_coefficient_α_eV_Å": 0}, "structure": {"cell": {"a": 5.597, "b": 5.826, "c": 9.632, "alpha": 83.44, "beta": 77.12, "gamma": 87.32}, "sites": [["Fr", "2i", 0.014, 0.1548, 0.2932], ["Fr", "2i", 0.2804, 0.7357, 0.02], ["Li", "2i", 0.1983, 0.5885, 0.4231], ["Li", "2i", 0.4362, 0.1884, 0.4405], ["Si", "2i", 0.3627, 0.3144, 0.6952], ["O", "2i", 0.152, 0.358, 0.5959], ["O", "2i", 0.2447, 0.2012, 0.8565], ["O", "2i", 0.4244, 0.8582, 0.3941], ["O", "2i", 0.4929, 0.4474, 0.301]], "relaxed_in": "r²SCAN", "starting_structure": "a guess, made by putting other elements into another crystal's structure, with its cell estimated from like compounds, by learned potentials and a fit to DFT's volumes"}, "ground_state": {"method": "r²SCAN", "program": "dft", "energy_above_hull_meV_per_atom": 0, "magnetic_order": "none"}, "notes_on_the_results": {"notes": ["Without the coupling, neither edge is a threefold level that lies clear of the other bands, so no split-off energy is given."]}, "run_times": {"this_property": ["r²SCAN+SOC single point with band energies (18 atoms, 32 k-points, with a search for the band edges over many further k-points): 11 min on 16 vCPUs (Intel Xeon)."]}}